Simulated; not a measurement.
{"formula": "Ta2NiPd6", "space_group": "Fmmm", "property": "electric field gradients and quadrupole couplings", "method": {"name": "r²SCAN", "program": "our DFT code", "known_error": "In our tests on 74 crystals, 83 quadrupole couplings of various elements lay typically 10% from the measured ones, and within 25% four times in five, though small ones can be far off."}, "notes": ["The gradients are for atoms at rest. Vzz is the tensor's principal value of largest size. A coupling is the size of eQVzz/h, for the isotope's tabulated quadrupole moment Q (Stone, IAEA, INDC(NDS)-0833, 2021). A site's number counts its element's sites in the structure's order.", "Spin–orbit coupling is left out, which can move the gradients at and beside Ta. In our tests it moved some heavy elements' by next to nothing, and Bi's in Bi₂Se₃ by over half.", "The gradient at Ni is less sure than the known error says. In our repeats of gradients over 0.3 × 10²¹ V/m² that passed our other checks, our DFT code's and VASP's sizes differed by over a quarter at 17 of 48 sites of Ni and 12 of 44 of Ir, against 4% of all others."], "caution": "Some of these results are doubtful; see the notes after them.", "values": {"sites": {"Ta": {"Vzz_1e21_V_per_m2": 2.39, "asymmetry": 0.06, "isotope": "181Ta", "quadrupole_coupling_size_MHz": 183, "highest_NQR_line_MHz": 39.2}, "Ni": {"Vzz_1e21_V_per_m2": -3.92, "asymmetry": 0.33, "Vzz_axis": "along b", "isotope": "61Ni", "quadrupole_coupling_size_MHz": 15.4, "highest_NQR_line_MHz": 7.82}, "Pd1": {"Vzz_1e21_V_per_m2": -5.92, "asymmetry": 0.22, "isotope": "105Pd", "quadrupole_coupling_size_MHz": 94.5, "highest_NQR_line_MHz": 28.1}, "Pd2": {"Vzz_1e21_V_per_m2": -4.23, "asymmetry": 0.31, "isotope": "105Pd", "quadrupole_coupling_size_MHz": 67.6, "highest_NQR_line_MHz": 19.9}}}, "structure": {"cell": {"a": 3.935, "b": 11.548, "c": 11.927}, "sites": [["Ta", "8i", 0, 0, 0.3514], ["Ni", "4a", 0, 0, 0], ["Pd", "8h", 0, 0.3347, 0], ["Pd", "16m", 0, 0.1551, 0.1684]], "relaxed_in": "r²SCAN", "starting_structure": "a calculated one from the Alexandria database"}, "ground_state": {"method": "r²SCAN", "program": "our DFT code", "energy_above_hull_meV_per_atom": 98, "magnetic_order": "none"}, "notes_on_the_results": {"notes": ["By Löwdin's projections, Ni's d orbitals hold 8.84 electrons, and dxy + dx²−y² − (dxz + dyz)/2 − dz² is −0.09, with z along the axis of Vzz. These counts move charge from anions to cations, so they compare only between sites with like neighbours, and to about 0.03 electron. A positive imbalance makes Vzz more positive, but uneven p orbitals, which aren't counted, often outweigh it.", "The gradient at Pd1 and Pd2 is what is left of large parts that cancel. In our repeats of gradients over 0.3 × 10²¹ V/m² that passed our other checks, our DFT code's and VASP's sizes differed by over a quarter at 3 of 36 sites of Pd and 12 of 55 of Pt.", "At Ta, Pd1 and Pd2, a coarser mesh of k-points may change the gradient by up to a quarter, or by 0.04 × 10²¹ V/m² where it is small."]}, "run_times": {"this_property": ["Our DFT code, r²SCAN single point with electric field gradients, 2 runs (9 atoms): 28 s (1,536 k-points) and 47 s (3,000 k-points) on 16 vCPUs (Intel Xeon).", "Our DFT code, r²SCAN single point (9 atoms, 648 k-points): 1.9 min on 4 vCPUs (Intel Xeon).", "Together these used 27 vCPU-minutes."]}}